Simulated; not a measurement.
{"series": "Core levels of the products of the adsorption of CoCp(CO)2 on the metals, nitrides and oxides that meet in selective deposition", "what_changes": "the surface", "about": "These values are gathered from the members' own records, and the series may have further members that aren't given here. A pair of members is compared in the methods that have both. The methods disagree on it if two put it in opposite orders, each by more than any stated margin, and it's otherwise too close to tell if one is within that margin. Signs are counted likewise. A percentage is null where the mean size is within the margin. Agreement between methods doesn't show that they're right.", "quantities": [{"quantity": "Co 2p3/2 binding energy from the Fermi level, in eV", "methods_and_checks": ["Plane-wave PAW DFT in VASP 6.6.1, as the difference of total energies with and without a core hole, corrected on a surface for the hole's periodic images. Each functional takes the same structure, which r²SCAN+rVV10 in our DFT code relaxed, mostly from a learned potential's proposal. Each element's binding energies are tied to one measured line, so the functionals' agreement on their size shows little, and it's their changes between members that test them. The runs have a frozen core, and on our test molecules r²SCAN's 2p shifts of Al, Si, P and S were on average 6 to 7% larger than all-electron PySCF's, by up to 0.6 eV, and some metals' were off by as large a share or more. A small shift whose initial- and final-state parts nearly cancel can be off by a larger one. A member with unlike atoms of an element gives the sort that its note names. Unless the quantity names an element, that atom can be of another element from one member to the next, as the one that binds comes first. Outside metals each face has its own zero, its vacuum level, so a change of binding energy between faces includes that of their potentials, and spectra wouldn't show it as it stands. Members can differ in their site and coverage, and their own records have the known errors."], "members": [{"member": "bare Ru(0001)", "note": "2p3/2 of Co in C6H5CoO, bonded to 6 C, and to 3 Ru of the surface; its sort is unchecked against measurements", "r²SCAN": 778.75, "RPBE": 778.77, "PBEsol": 778.8}, {"member": "bare W(110)", "note": "2p3/2 of Co in C6H5CoO, bonded to 6 C, and to 3 W of the surface; its sort is unchecked against measurements", "r²SCAN": 778.86, "RPBE": 778.9, "PBEsol": 778.92}], "agreement": {"margin": 0.1, "all methods": {"on_each_member's_sign": {"agree": 2, "disagree": 0}, "on_each_pair's_order": {"agree": 1, "disagree": 0}}, "RPBE against r²SCAN": {"on_each_member's_sign": {"agree": 2, "disagree": 0}, "on_each_pair's_order": {"agree": 1, "disagree": 0}, "mean_difference": 0.03, "mean_absolute_difference_as_percent_of_the_mean_size": 0.0, "mean_absolute_difference_in_changes_between_members_as_percent_of_their_mean_size": 18.2}, "PBEsol against r²SCAN": {"on_each_member's_sign": {"agree": 2, "disagree": 0}, "on_each_pair's_order": {"agree": 1, "disagree": 0}, "mean_difference": 0.055, "mean_absolute_difference_as_percent_of_the_mean_size": 0.0, "mean_absolute_difference_in_changes_between_members_as_percent_of_their_mean_size": 9.1}}}, {"quantity": "shift from free CoCp(CO)2's Co bonded to 7 C, in eV", "methods_and_checks": ["Plane-wave PAW DFT in VASP 6.6.1, as the difference of total energies with and without a core hole, corrected on a surface for the hole's periodic images. Each functional takes the same structure, which r²SCAN+rVV10 in our DFT code relaxed, mostly from a learned potential's proposal. Each element's binding energies are tied to one measured line, so the functionals' agreement on their size shows little, and it's their changes between members that test them. The runs have a frozen core, and on our test molecules r²SCAN's 2p shifts of Al, Si, P and S were on average 6 to 7% larger than all-electron PySCF's, by up to 0.6 eV, and some metals' were off by as large a share or more. A small shift whose initial- and final-state parts nearly cancel can be off by a larger one. A member with unlike atoms of an element gives the sort that its note names. Unless the quantity names an element, that atom can be of another element from one member to the next, as the one that binds comes first. Outside metals each face has its own zero, its vacuum level, so a change of binding energy between faces includes that of their potentials, and spectra wouldn't show it as it stands. Members can differ in their site and coverage, and their own records have the known errors."], "members": [{"member": "bare Ru(0001)", "note": "2p3/2 of Co in C6H5CoO, bonded to 6 C, and to 3 Ru of the surface; counted from free CoCp(CO)2's Co bonded to 7 C; its sort is unchecked against measurements", "r²SCAN": -2.68, "RPBE": -2.69, "PBEsol": -2.46}, {"member": "bare W(110)", "note": "2p3/2 of Co in C6H5CoO, bonded to 6 C, and to 3 W of the surface; counted from free CoCp(CO)2's Co bonded to 7 C; its sort is unchecked against measurements", "r²SCAN": -2.7, "RPBE": -2.75, "PBEsol": -2.59}], "agreement": {"margin": 0.1, "all methods": {"on_each_member's_sign": {"agree": 2, "disagree": 0}, "on_each_pair's_order": {"agree": 0, "disagree": 0, "too_close_to_tell": 1}}, "RPBE against r²SCAN": {"on_each_member's_sign": {"agree": 2, "disagree": 0}, "on_each_pair's_order": {"agree": 0, "disagree": 0, "too_close_to_tell": 1}, "mean_difference": -0.03, "mean_absolute_difference_as_percent_of_the_mean_size": 1.1, "mean_absolute_difference_in_changes_between_members_as_percent_of_their_mean_size": null}, "PBEsol against r²SCAN": {"on_each_member's_sign": {"agree": 2, "disagree": 0}, "on_each_pair's_order": {"agree": 0, "disagree": 0, "too_close_to_tell": 1}, "mean_difference": 0.165, "mean_absolute_difference_as_percent_of_the_mean_size": 6.1, "mean_absolute_difference_in_changes_between_members_as_percent_of_their_mean_size": null}}}, {"quantity": "O 1s binding energy from the Fermi level, in eV", "methods_and_checks": ["Plane-wave PAW DFT in VASP 6.6.1, as the difference of total energies with and without a core hole, corrected on a surface for the hole's periodic images. Each functional takes the same structure, which r²SCAN+rVV10 in our DFT code relaxed, mostly from a learned potential's proposal. Each element's binding energies are tied to one measured line, so the functionals' agreement on their size shows little, and it's their changes between members that test them. The runs have a frozen core, and on our test molecules r²SCAN's 2p shifts of Al, Si, P and S were on average 6 to 7% larger than all-electron PySCF's, by up to 0.6 eV, and some metals' were off by as large a share or more. A small shift whose initial- and final-state parts nearly cancel can be off by a larger one. A member with unlike atoms of an element gives the sort that its note names. Unless the quantity names an element, that atom can be of another element from one member to the next, as the one that binds comes first. Outside metals each face has its own zero, its vacuum level, so a change of binding energy between faces includes that of their potentials, and spectra wouldn't show it as it stands. Members can differ in their site and coverage, and their own records have the known errors."], "members": [{"member": "bare Ru(0001)", "note": "1s of O in C6H5CoO, bonded to C, and to Ru of the surface; its sort is unchecked against measurements", "r²SCAN": 530.88, "RPBE": 530.9, "PBEsol": 531.03}, {"member": "bare W(110)", "note": "1s of O in C6H5CoO, bonded to C, and to 2 W of the surface; its sort is unchecked against measurements", "r²SCAN": 531.2, "RPBE": 531.27, "PBEsol": 531.44}], "agreement": {"margin": 0.1, "all methods": {"on_each_member's_sign": {"agree": 2, "disagree": 0}, "on_each_pair's_order": {"agree": 1, "disagree": 0}}, "RPBE against r²SCAN": {"on_each_member's_sign": {"agree": 2, "disagree": 0}, "on_each_pair's_order": {"agree": 1, "disagree": 0}, "mean_difference": 0.045, "mean_absolute_difference_as_percent_of_the_mean_size": 0.0, "mean_absolute_difference_in_changes_between_members_as_percent_of_their_mean_size": 15.6}, "PBEsol against r²SCAN": {"on_each_member's_sign": {"agree": 2, "disagree": 0}, "on_each_pair's_order": {"agree": 1, "disagree": 0}, "mean_difference": 0.195, "mean_absolute_difference_as_percent_of_the_mean_size": 0.0, "mean_absolute_difference_in_changes_between_members_as_percent_of_their_mean_size": 28.1}}}, {"quantity": "shift from free CoCp(CO)2's O bonded to C, in eV", "methods_and_checks": ["Plane-wave PAW DFT in VASP 6.6.1, as the difference of total energies with and without a core hole, corrected on a surface for the hole's periodic images. Each functional takes the same structure, which r²SCAN+rVV10 in our DFT code relaxed, mostly from a learned potential's proposal. Each element's binding energies are tied to one measured line, so the functionals' agreement on their size shows little, and it's their changes between members that test them. The runs have a frozen core, and on our test molecules r²SCAN's 2p shifts of Al, Si, P and S were on average 6 to 7% larger than all-electron PySCF's, by up to 0.6 eV, and some metals' were off by as large a share or more. A small shift whose initial- and final-state parts nearly cancel can be off by a larger one. A member with unlike atoms of an element gives the sort that its note names. Unless the quantity names an element, that atom can be of another element from one member to the next, as the one that binds comes first. Outside metals each face has its own zero, its vacuum level, so a change of binding energy between faces includes that of their potentials, and spectra wouldn't show it as it stands. Members can differ in their site and coverage, and their own records have the known errors."], "members": [{"member": "bare Ru(0001)", "note": "1s of O in C6H5CoO, bonded to C, and to Ru of the surface; counted from free CoCp(CO)2's O bonded to C; its sort is unchecked against measurements", "r²SCAN": -3.1, "RPBE": -3.1, "PBEsol": -2.88}, {"member": "bare W(110)", "note": "1s of O in C6H5CoO, bonded to C, and to 2 W of the surface; counted from free CoCp(CO)2's O bonded to C; its sort is unchecked against measurements", "r²SCAN": -2.91, "RPBE": -2.92, "PBEsol": -2.72}], "agreement": {"margin": 0.1, "all methods": {"on_each_member's_sign": {"agree": 2, "disagree": 0}, "on_each_pair's_order": {"agree": 1, "disagree": 0}}, "RPBE against r²SCAN": {"on_each_member's_sign": {"agree": 2, "disagree": 0}, "on_each_pair's_order": {"agree": 1, "disagree": 0}, "mean_difference": -0.005, "mean_absolute_difference_as_percent_of_the_mean_size": 0.2, "mean_absolute_difference_in_changes_between_members_as_percent_of_their_mean_size": 5.3}, "PBEsol against r²SCAN": {"on_each_member's_sign": {"agree": 2, "disagree": 0}, "on_each_pair's_order": {"agree": 1, "disagree": 0}, "mean_difference": 0.205, "mean_absolute_difference_as_percent_of_the_mean_size": 6.8, "mean_absolute_difference_in_changes_between_members_as_percent_of_their_mean_size": 15.8}}}, {"quantity": "C 1s binding energy from the Fermi level, in eV", "methods_and_checks": ["Plane-wave PAW DFT in VASP 6.6.1, as the difference of total energies with and without a core hole, corrected on a surface for the hole's periodic images. Each functional takes the same structure, which r²SCAN+rVV10 in our DFT code relaxed, mostly from a learned potential's proposal. Each element's binding energies are tied to one measured line, so the functionals' agreement on their size shows little, and it's their changes between members that test them. The runs have a frozen core, and on our test molecules r²SCAN's 2p shifts of Al, Si, P and S were on average 6 to 7% larger than all-electron PySCF's, by up to 0.6 eV, and some metals' were off by as large a share or more. A small shift whose initial- and final-state parts nearly cancel can be off by a larger one. A member with unlike atoms of an element gives the sort that its note names. Unless the quantity names an element, that atom can be of another element from one member to the next, as the one that binds comes first. Outside metals each face has its own zero, its vacuum level, so a change of binding energy between faces includes that of their potentials, and spectra wouldn't show it as it stands. Members can differ in their site and coverage, and their own records have the known errors."], "members": [{"member": "bare Ru(0001)", "note": "1s of C in C6H5CoO, bonded to O and Co, and to 3 Ru of the surface; its sort is unchecked against measurements", "r²SCAN": 285.21, "RPBE": 285.21, "PBEsol": 285.42}, {"member": "bare W(110)", "note": "1s of C in C6H5CoO, bonded to O and Co, and to 3 W of the surface; its sort is unchecked against measurements", "r²SCAN": 284.28, "RPBE": 284.38, "PBEsol": 284.6}], "agreement": {"margin": 0.1, "all methods": {"on_each_member's_sign": {"agree": 2, "disagree": 0}, "on_each_pair's_order": {"agree": 1, "disagree": 0}}, "RPBE against r²SCAN": {"on_each_member's_sign": {"agree": 2, "disagree": 0}, "on_each_pair's_order": {"agree": 1, "disagree": 0}, "mean_difference": 0.05, "mean_absolute_difference_as_percent_of_the_mean_size": 0.0, "mean_absolute_difference_in_changes_between_members_as_percent_of_their_mean_size": 10.8}, "PBEsol against r²SCAN": {"on_each_member's_sign": {"agree": 2, "disagree": 0}, "on_each_pair's_order": {"agree": 1, "disagree": 0}, "mean_difference": 0.265, "mean_absolute_difference_as_percent_of_the_mean_size": 0.1, "mean_absolute_difference_in_changes_between_members_as_percent_of_their_mean_size": 11.8}}}, {"quantity": "shift from free CoCp(CO)2's C bonded to O and Co, in eV", "methods_and_checks": ["Plane-wave PAW DFT in VASP 6.6.1, as the difference of total energies with and without a core hole, corrected on a surface for the hole's periodic images. Each functional takes the same structure, which r²SCAN+rVV10 in our DFT code relaxed, mostly from a learned potential's proposal. Each element's binding energies are tied to one measured line, so the functionals' agreement on their size shows little, and it's their changes between members that test them. The runs have a frozen core, and on our test molecules r²SCAN's 2p shifts of Al, Si, P and S were on average 6 to 7% larger than all-electron PySCF's, by up to 0.6 eV, and some metals' were off by as large a share or more. A small shift whose initial- and final-state parts nearly cancel can be off by a larger one. A member with unlike atoms of an element gives the sort that its note names. Unless the quantity names an element, that atom can be of another element from one member to the next, as the one that binds comes first. Outside metals each face has its own zero, its vacuum level, so a change of binding energy between faces includes that of their potentials, and spectra wouldn't show it as it stands. Members can differ in their site and coverage, and their own records have the known errors."], "members": [{"member": "bare Ru(0001)", "note": "1s of C in C6H5CoO, bonded to O and Co, and to 3 Ru of the surface; counted from free CoCp(CO)2's C bonded to O and Co; its sort is unchecked against measurements", "r²SCAN": -2.57, "RPBE": -2.46, "PBEsol": -2.27}, {"member": "bare W(110)", "note": "1s of C in C6H5CoO, bonded to O and Co, and to 3 W of the surface; counted from free CoCp(CO)2's C bonded to O and Co; its sort is unchecked against measurements", "r²SCAN": -3.63, "RPBE": -3.48, "PBEsol": -3.35}], "agreement": {"margin": 0.1, "all methods": {"on_each_member's_sign": {"agree": 2, "disagree": 0}, "on_each_pair's_order": {"agree": 1, "disagree": 0}}, "RPBE against r²SCAN": {"on_each_member's_sign": {"agree": 2, "disagree": 0}, "on_each_pair's_order": {"agree": 1, "disagree": 0}, "mean_difference": 0.13, "mean_absolute_difference_as_percent_of_the_mean_size": 4.2, "mean_absolute_difference_in_changes_between_members_as_percent_of_their_mean_size": 3.8}, "PBEsol against r²SCAN": {"on_each_member's_sign": {"agree": 2, "disagree": 0}, "on_each_pair's_order": {"agree": 1, "disagree": 0}, "mean_difference": 0.29, "mean_absolute_difference_as_percent_of_the_mean_size": 9.4, "mean_absolute_difference_in_changes_between_members_as_percent_of_their_mean_size": 1.9}}}, {"quantity": "shift from free CoCp(CO)2's C bonded to H, 2 C and Co, in eV", "methods_and_checks": ["Plane-wave PAW DFT in VASP 6.6.1, as the difference of total energies with and without a core hole, corrected on a surface for the hole's periodic images. Each functional takes the same structure, which r²SCAN+rVV10 in our DFT code relaxed, mostly from a learned potential's proposal. Each element's binding energies are tied to one measured line, so the functionals' agreement on their size shows little, and it's their changes between members that test them. The runs have a frozen core, and on our test molecules r²SCAN's 2p shifts of Al, Si, P and S were on average 6 to 7% larger than all-electron PySCF's, by up to 0.6 eV, and some metals' were off by as large a share or more. A small shift whose initial- and final-state parts nearly cancel can be off by a larger one. A member with unlike atoms of an element gives the sort that its note names. Unless the quantity names an element, that atom can be of another element from one member to the next, as the one that binds comes first. Outside metals each face has its own zero, its vacuum level, so a change of binding energy between faces includes that of their potentials, and spectra wouldn't show it as it stands. Members can differ in their site and coverage, and their own records have the known errors."], "members": [{"member": "bare Ru(0001)", "note": "1s of C in C6H5CoO, bonded to H, 2 C and Co; counted from free CoCp(CO)2's C bonded to H, 2 C and Co; its sort is unchecked against measurements", "r²SCAN": -1.63, "RPBE": -1.72, "PBEsol": -1.57}, {"member": "bare W(110)", "note": "1s of C in C6H5CoO, bonded to H, 2 C and Co; counted from free CoCp(CO)2's C bonded to H, 2 C and Co; its sort is unchecked against measurements", "r²SCAN": -1.43, "RPBE": -1.56, "PBEsol": -1.47}], "agreement": {"margin": 0.1, "all methods": {"on_each_member's_sign": {"agree": 2, "disagree": 0}, "on_each_pair's_order": {"agree": 0, "disagree": 0, "too_close_to_tell": 1}}, "RPBE against r²SCAN": {"on_each_member's_sign": {"agree": 2, "disagree": 0}, "on_each_pair's_order": {"agree": 1, "disagree": 0}, "mean_difference": -0.11, "mean_absolute_difference_as_percent_of_the_mean_size": 7.2, "mean_absolute_difference_in_changes_between_members_as_percent_of_their_mean_size": 20.0}, "PBEsol against r²SCAN": {"on_each_member's_sign": {"agree": 2, "disagree": 0}, "on_each_pair's_order": {"agree": 0, "disagree": 0, "too_close_to_tell": 1}, "mean_difference": 0.01, "mean_absolute_difference_as_percent_of_the_mean_size": 3.3, "mean_absolute_difference_in_changes_between_members_as_percent_of_their_mean_size": 50.0}}}, {"quantity": "shift from the substrate's own line, of a surface atom that the species has changed, in eV", "methods_and_checks": ["Plane-wave PAW DFT in VASP 6.6.1, as the difference of total energies with and without a core hole, corrected on a surface for the hole's periodic images. Each functional takes the same structure, which r²SCAN+rVV10 in our DFT code relaxed, mostly from a learned potential's proposal. Each element's binding energies are tied to one measured line, so the functionals' agreement on their size shows little, and it's their changes between members that test them. The runs have a frozen core, and on our test molecules r²SCAN's 2p shifts of Al, Si, P and S were on average 6 to 7% larger than all-electron PySCF's, by up to 0.6 eV, and some metals' were off by as large a share or more. A small shift whose initial- and final-state parts nearly cancel can be off by a larger one. A member with unlike atoms of an element gives the sort that its note names. Unless the quantity names an element, that atom can be of another element from one member to the next, as the one that binds comes first. Outside metals each face has its own zero, its vacuum level, so a change of binding energy between faces includes that of their potentials, and spectra wouldn't show it as it stands. Members can differ in their site and coverage, and their own records have the known errors."], "members": [{"member": "bare Ru(0001)", "note": "3d5/2 of surface Ru bonded to 9 Ru, and to C of the species; its sort is unchecked against measurements", "r²SCAN": -0.06, "RPBE": -0.07, "PBEsol": -0.09}, {"member": "bare W(110)", "note": "4f7/2 of surface W bonded to 10 W, and to C of the species; its sort is unchecked against measurements", "r²SCAN": -0.39, "RPBE": -0.38, "PBEsol": -0.38}], "agreement": {"margin": 0.1, "all methods": {"on_each_member's_sign": {"agree": 1, "disagree": 0, "too_close_to_tell": 1}, "on_each_pair's_order": {"agree": 1, "disagree": 0}}, "RPBE against r²SCAN": {"on_each_member's_sign": {"agree": 1, "disagree": 0, "too_close_to_tell": 1}, "on_each_pair's_order": {"agree": 1, "disagree": 0}, "mean_difference": 0.0, "mean_absolute_difference_as_percent_of_the_mean_size": 4.4, "mean_absolute_difference_in_changes_between_members_as_percent_of_their_mean_size": 6.1}, "PBEsol against r²SCAN": {"on_each_member's_sign": {"agree": 1, "disagree": 0, "too_close_to_tell": 1}, "on_each_pair's_order": {"agree": 1, "disagree": 0}, "mean_difference": -0.01, "mean_absolute_difference_as_percent_of_the_mean_size": 8.9, "mean_absolute_difference_in_changes_between_members_as_percent_of_their_mean_size": 12.1}}}]}